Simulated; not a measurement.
{"formula": "Sc3As", "space_group": "Cmcm", "property": "Bader charges", "method": {"name": "r²SCAN, with Bader's analysis of the density", "program": "our DFT code", "known_error": "In our tests on over 100 crystals, our DFT code's and VASP's mean charges of an element differed by 0.01 e in the median, and by about 0.3 e at most, in perchlorates, where our DFT code's match a calculation with all the electrons."}, "notes": ["Sites are numbered by element in the order of the structure's list, and are given only where an element's atoms differ by 0.05 e or more.", "A Bader charge is not an oxidation state: in a salt it's usually smaller, and in an alloy it also counts how the atoms share the space.", "Our own script averages the atoms' charges, and gives any maximum of the density on a bond between two like atoms of a non-metal or metalloid to those atoms.", "Electrons between the atoms, as in an electride, count as an atom's unless the density has a maximum there."], "caution": "The crystal's structure or ground state is in some doubt; see the notes after the results.", "values": {"mean_charges_e": {"Sc": 0.78, "As": -2.34}, "charges_of_unlike_sites_e": {"Sc1": 0.97, "Sc2": 0.69}, "mean_basin_volumes_Å3": {"Sc": 18.2, "As": 31.6}}, "structure": {"cell": {"a": 3.734, "b": 11.021, "c": 8.387}, "sites": [["Sc", "4c", 0, 0.0639, 0.25], ["Sc", "8f", 0, 0.3623, 0.0523], ["As", "4c", 0, 0.7555, 0.25]], "relaxed_in": "r²SCAN", "starting_structure": "a calculated one from the Alexandria database"}, "ground_state": {"method": "r²SCAN", "program": "our DFT code", "energy_above_hull_meV_per_atom": 1, "magnetic_order": "antiferromagnetic"}, "notes_on_the_results": {"notes": ["The remaining notes are on the crystal's structure and ground state.", "DFT often gives a metal weak moments that the real one lacks, so this one's may not be real."]}, "run_times": {"this_property": ["Our DFT code, r²SCAN single point with Bader charges (16 atoms, 288 k-points, spin-polarised): 95 s on 16 vCPUs (AMD EPYC)."]}}